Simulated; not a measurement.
{"formula": "SrMgNi8Sn4", "space_group": "I422", "property": "plasma frequency and Fermi velocity", "method": {"name": "r²SCAN", "program": "The DFT code and BoltzTraP2 26.3.1", "known_error": "In our tests on 28 metals, its plasma frequencies missed the measured ones by 13% in the median and were mostly too high, most of all in the magnets Fe and FeSn, at 1.7 and 2.6 times the measured."}, "notes": ["BoltzTraP2 interpolated the bands from 574 irreducible k-points. The sums over the Fermi surface are at 300 K, without spin–orbit coupling. The plasma frequency is Drude's, unscreened. All electrons are taken to have one mean free path λ, which isn't calculated. Correlations that make electrons heavier are left out."], "values": {"plasma_frequency_eV": 3.15, "rms_fermi_velocity_1e5_m_per_s": 3.38, "resistivity_times_mean_free_path_1e-16_ohm_m2": 18.2, "lowest_plasma_frequency_eV": 2.8, "highest_plasma_frequency_eV": 3.75, "resistivity_times_mean_free_path_along_best_axis_1e-16_ohm_m2": 13.1, "resistivity_times_mean_free_path_along_worst_axis_1e-16_ohm_m2": 22.7}, "structure": {"cell": {"a": 7.609, "c": 7.819}, "sites": [["Sr", "2a", 0, 0, 0], ["Mg", "2b", 0, 0, 0.5], ["Ni", "16k", 0.1357, 0.3503, 0.5841], ["Sn", "8j", 0.3444, 0.8444, 0.25]], "relaxed_in": "r²SCAN", "starting_structure": "a calculated one, made by putting other elements into a structure from the Materials Project or the Crystallography Open Database and relaxing it with the learned potential PET-OMat"}, "ground_state": {"method": "r²SCAN", "program": "dft", "energy_above_hull_meV_per_atom": 43, "magnetic_order": "none"}, "notes_on_the_results": {"notes": ["The plasma frequency is 2.80 eV in the ab plane and 3.75 along c, with a root mean square of 3.15. On their own k-mesh, these sums have 0.54 states per eV and atom at the Fermi level.", "The resistivity times λ is 22.7 × 10⁻¹⁶ Ω m² in the ab plane and 13.1 along c, with a harmonic mean of 18.2."]}, "run_times": {"this_property": ["r²SCAN single point with band energies, 6 runs (14 atoms, 192 k-points): from 39 s (bands at 40 k-points) to 5.2 min (bands at 320 k-points) on 4 vCPUs, summing to 18 min.", "r²SCAN single point with band energies (14 atoms, 192 k-points, bands at 244 k-points): 4 s on one H100 GPU.", "BoltzTraP2, band interpolation and Boltzmann transport, 4 runs (14 atoms): from 4 s (7 bands, 40 irreducible k-points) to 7 s (9 bands, 574 irreducible k-points) on 4 vCPUs (Intel Xeon), summing to 20 s.", "Together these used 73 vCPU-minutes and 4 s of an H100."]}}